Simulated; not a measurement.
{"formula": "Li13Si4", "space_group": "Pbam", "property": "band gap", "method": {"name": "HSE06, without phonons or spin–orbit coupling", "program": "dft", "known_error": "In our tests HSE06 closed several narrow gaps, of up to 0.3 eV, and an optical one of 0.75 eV. A zero can also be false where the real crystal has a lower symmetry."}, "structure": {"cell": {"a": 7.918, "b": 15.099, "c": 4.436}, "sites": [["Li", "2a", 0, 0, 0], ["Li", "4g", 0.0963, 0.3041, 0], ["Li", "4g", 0.1506, 0.4726, 0], ["Li", "4g", 0.2291, 0.6517, 0], ["Li", "4h", 0.0924, 0.7446, 0.5], ["Li", "4h", 0.0943, 0.1069, 0.5], ["Li", "4h", 0.2418, 0.905, 0.5], ["Si", "4g", 0.0835, 0.8403, 0], ["Si", "4h", 0.0737, 0.5682, 0.5]], "relaxed_in": "r²SCAN", "starting_structure": "a measured one from the Crystallography Open Database"}, "values": {"band_gap_eV": 0.0}, "ground_state": {"method": "r²SCAN", "program": "dft", "energy_above_hull_meV_per_atom": 0, "band_gap_eV": 0.0, "magnetic_order": "none"}, "run_times": {"this_property": ["HSE06 single point with band energies (34 atoms, 30 k-points, bands at 11 k-points): 3.4 min on 32 vCPUs (AMD EPYC)."]}}